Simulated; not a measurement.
{"fragment": "SiCl2SiCl3", "formula": "Si2Cl5", "face": "CoSi₂(111)", "about": "Part of a network of reactions for the thermal atomic layer deposition of CoSi2 on itself. The slab was cut from the crystal at rev-vdW-DF2's lattice (a = 5.349 Å), and is 10.7 Å thick, with its lowest 50% of atoms held and Si outermost. In rev-vdW-DF2 it had the lowest surface energy of 18 endings of 9 low-index faces that aren't polar, each in its smallest cell, at chemical potentials midway between those of the film's equilibria with its two neighbouring solids. In rev-vdW-DF2's tests of this slab with Cl, CO and an adatom, a finer k-mesh than the energies' moved an energy of adsorption by up to 0.02 eV (1.6%), a wider cell (where the site was the same) by 0.01 eV (1.2%), and more held layers by 0.09 eV (7.5%), where the percentages are of those energies' mean size.", "method": "Plane-wave PAW DFT. rev-vdW-DF2 made the structures and vibrations, from starts that learned potentials proposed, and r²SCAN+rVV10, optB88-vdW and RPBE are single points on those structures. optB88-vdW is close kin to rev-vdW-DF2, so their agreement shows little, and RPBE has no dispersion, so it binds large fragments too weakly. A star marks what is adsorbed. Each fragment is alone in its cell on a clean face, where a film that grows is crowded and rough. Energies are electronic, with no zero-point energy unless they say so. The slab is Co36Si72, with its lowest 54 atoms held, in a cell of 1.12 nm² by 30 Å, with a dipole correction. Its k-mesh is 2×2 shifted for structures and 3×3 shifted for energies, which are extrapolated from a Gaussian smearing of 0.2 eV. Each energy had a search for lower electronic states. rev-vdW-DF2's also tested for a magnet, and the other methods have spin only where it found one. Free molecules and solids were relaxed in rev-vdW-DF2 too, in cells and meshes of their own, and each method has one cutoff for them and the slab. Atoms count as bonded within 1.22 times the sum of their covalent radii plus 0.1 Å, and hollows of different stacking aren't told apart. Wavenumbers are with the slab held still, so by the reduced mass the stretch of a bond to one of its atoms is too low, by up to about half where that atom is much the lighter.", "search": "The learned potential PET-MAD relaxed 112 starts, which were made by docking it at random sites. It then tried 96 changes to the lowest. Another learned potential relaxed 144 more starts. DFT relaxed 5 of the proposed structures.", "known_errors": ["Against 9 binding energies of H, O and small molecules on Ru, Rh and Ir, derived from measurements, the mean absolute error was 0.33 eV (29% of the mean size) in rev-vdW-DF2, 0.49 (43%) in r²SCAN+rVV10, 0.33 (29%) in optB88-vdW and 0.29 (25%) in RPBE. In rev-vdW-DF2, all of them were too strong. RPBE's error is mostly that of NH₃ and two alkanes, which it binds too weakly or not at all. In rev-vdW-DF2, 7 differences between them of over 0.2 eV (0.61 on average) were 25% off, and 100% had the right sign. So rev-vdW-DF2 missed our pass mark (0.2 eV and 25%, with differences under 50% off and 85% right in sign). Trends between faces are barely tested. No measured case had a halogen, a precursor or a large ligand, or was on Mo or a compound.", "A random 75 early fragments were searched again, about three times as hard and from another seed. In rev-vdW-DF2 that found a state over 0.1 eV lower (3% of a mean formation energy) in 6 of them, by at most 0.8 eV. The larger ones among them had had about 50 to 65 starts on PET-MAD, where later ones have 112."], "first_starts_that_became_something_else_on_PET-MAD": {"SiCl3SiCl* + Cl*": 7, "SiCl2SiCl2* + Cl*": 7, "SiCl3Si* + 2 Cl*": 5, "SiCl2SiCl* + 2 Cl*": 3}, "formation_energy_eV": {"reaction": "5 HCl(g) + 2 SiH4(g) → SiCl2SiCl3* + 6.5 H2(g)", "rev-vdW-DF2": -5.22, "r²SCAN+rVV10": -5.41, "optB88-vdW": -5.38, "RPBE": -3.37, "range": "2.04 eV, 42% of their mean size (0.19 eV without RPBE)", "signs": "agree"}, "in_rev-vdW-DF2": {"bonded": "Si to 1 Co and 1 Si", "bonds_to_the_slab_Å": {"Si2–Co(s)": [2.3], "Si2–Si(s)": [2.88]}, "own_bonds_Å": {"Cl1–Si2": 2.13, "Si2–Cl3": 2.12, "Si2–Si4": 2.38, "Si4–Cl5": 2.05, "Si4–Cl6": 2.07, "Si4–Cl7": 2.08}, "bader_charge_e": -0.22, "bader_charges_e": {"Cl1": -0.72, "Si2": 1.42, "Cl3": -0.72, "Si4": 1.97, "Cl5": -0.71, "Cl6": -0.73, "Cl7": -0.73}, "work_function_eV": {"clean": 5.15, "with_it": 5.67}, "d_band_centre_of_the_bonded_atoms_when_clean_eV": -1.26, "largest_move_of_a_slab_atom_Å": 0.29, "wavenumbers_cm-1": "17 28 32 41 56 66 94 116 117 127 144 167 189 202 244 355 434 459 525 527 559", "poses_and_their_eV_above_it_on_the_structures_mesh": [["Si to 1 Co and 1 Si", 0.0], ["Si to 1 Si", 0.32]], "structure_Å": "Cl1 0.00 0.00 2.76; Si2 1.41 -1.34 1.90; Cl3 3.23 -0.73 2.81; Si4 0.88 -3.12 3.38; Cl5 1.18 -2.53 5.32; Cl6 -1.11 -3.66 3.19; Cl7 2.03 -4.83 3.09; Co(s) 1.45 -1.44 -0.39; Si(s) 1.45 0.82 -0.02"}, "run_times": ["a search for a fragment's poses with the learned potential PET-MAD (115 atoms): 820 s on 16 vCPUs (AMD EPYC).", "relaxations with a learned potential, and not DFT (115 atoms): 9 s on one shared H100.", "rev-vdW-DF2 relaxation of a slab, 6 runs (108 to 115 atoms): 32 to 229 s each on 16 vCPUs (AMD EPYC).", "rev-vdW-DF2 single point on a slab, with a search for lower electronic states, 3 runs (108 to 115 atoms): 27 to 630 s each on 16 vCPUs (AMD EPYC).", "r²SCAN+rVV10 single point on a slab, with a search for lower electronic states, 2 runs (108 to 115 atoms): 159 to 241 s each on 16 vCPUs (AMD EPYC).", "optB88-vdW single point on a slab, with a search for lower electronic states, 2 runs (108 to 115 atoms): 43 to 87 s each on 16 vCPUs (AMD EPYC).", "RPBE single point on a slab, with a search for lower electronic states, 2 runs (108 to 115 atoms): 38 to 63 s each on 16 vCPUs (AMD EPYC).", "rev-vdW-DF2 force constants of an adsorbate by finite differences in the DFT code, 2 runs (115 atoms): 451 to 514 s each on 16 vCPUs (AMD EPYC)."]}